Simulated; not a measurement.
{"formula": "Ca2AgO2(AsO4)", "space_group": "Cmc2_1", "property": "spin–orbit splittings at the band edges", "method": {"name": "r²SCAN with spin–orbit coupling", "program": "dft", "known_error": "In our tests on 11 semiconductors with no atom heavier than tellurium, r²SCAN's split-off energies were typically 5% under the measured ones (in Carrier and Wei, arXiv:cond-mat/0403409), while its gaps are usually too narrow, and its spin splittings have had only one test against measurement (Sakano et al., arXiv:1205.3005)."}, "notes": ["The bands, and so the gap, were made self-consistent with spin–orbit coupling, with no atom moved.", "Coordinates of k are in the reciprocal axes of the conventional cell.", "The remaining notes are on the crystal's structure and ground state.", "In our tests on oxides and fluorides of Cu or Ag that is beyond divalent, the gap in r²SCAN was typically 45 to 65% narrower than HSE06's, which may itself be too wide."], "structure": {"cell": {"a": 9.081, "b": 11.52, "c": 5.549}, "sites": [["Ag", "4a", 0, 0.0179, 0], ["Ca", "8b", 0.1904, 0.3827, 0.0171], ["As", "4a", 0, 0.313, 0.5629], ["O", "4a", 0, 0.3092, 0.2592], ["O", "4a", 0, 0.4488, 0.6882], ["O", "8b", 0.1524, 0.2509, 0.6803], ["O", "8b", 0.1556, 0.0133, 0.2539]], "relaxed_in": "r²SCAN", "starting_structure": "a calculated one from the Open Quantum Materials Database"}, "values": {"r²SCAN_gap_without_the_coupling_eV": 1.5, "r²SCAN_gap_with_the_coupling_eV": 1.51, "valence_top_at": "zone-boundary point k = (0, 1, 0)", "conduction_bottom_at": "near k = (0.5, 0, 0.5)", "valence_spin_splitting_meV": 0, "valence_spin_splitting_coefficient_α_eV_Å": "under 0.05", "conduction_spin_splitting_meV": 0}, "ground_state": {"method": "r²SCAN", "program": "dft", "energy_above_hull_meV_per_atom": 68, "magnetic_order": "none"}, "notes_on_the_results": {"notes": ["Without the coupling, neither edge is a threefold level that lies clear of the other bands, so no split-off energy is given.", "Spins at the valence edge: the band's two branches lie within 1 meV of each other. Near the zone-boundary point k = (0, 1, 0) they have no splitting that is linear in k, or one with a coefficient under 0.05 eV Å.", "Spins at the conduction edge: the band's two branches lie within 1 meV of each other. The edge is a valley away from the k-points at which time reversal makes them meet, so it has no linear coefficient."]}, "run_times": {"this_property": ["r²SCAN+SOC single point with band energies (20 atoms, 36 k-points, with a search for the band edges over many further k-points): 87 s on 16 vCPUs (AMD EPYC)."]}}